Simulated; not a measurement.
{"reaction": "[Fe(C₆H₅N₃)(H₂O)₅]³⁺ + e⁻ ⇌ [Fe(C₆H₅N₃)(H₂O)₅]²⁺", "what": "Reduction of Fe(III) with 1 × benzotriazole, at a net charge of +3, to Fe(II), with no proton", "ligand": {"name": "benzotriazole", "as_a_neutral_molecule": "C₆H₅N₃", "SMILES_without_its_movable_protons,_and_with_its_donors_numbered": "c12ccccc1[n-:1][n:2][n:3]2"}, "about": "An equilibrium in water at 25 °C and infinite dilution, of the sort that decides what wet etches, cleans and polishes dissolve and keep in solution. A complex here has one central atom, and is given in its lowest form found, with whatever number of bound waters that has. Ions and ligands are crossed to fill series, so many of these species would really precipitate, polymerise or react further, or form too slowly to be seen, and none of that is considered.", "series": ["Reduction of M(III) with 1 × benzotriazole, at a net charge of +3, to M(II), with no proton", "Reduction of Fe(III) with 1 × L, at a net charge of +3, to Fe(II), with no proton", "Reduction of Fe(III) with n × benzotriazole, at a net charge of +3, to Fe(II), with no proton", "Reduction of Fe(III) with 1 × benzotriazole, at a net charge of q, to Fe(II), with no proton"], "method": {"solvent": "There are two models of the water, both inside a continuum. The fuller one gives each solute 12 explicit outer waters, beyond any that are bound to its centre. The other has no outer waters. The continuum has no hydrogen bonds, and hydrates small or highly charged ions too weakly, so without outer waters a reaction that neutralises charge is often too favourable by many powers of ten.", "structures": "The learned potential OrbMol-v2, with a cheap continuum and corrections from DFT, searched the number of bound waters, the donors, the protons' places, the shape and the conformation. The lowest forms were then relaxed in B3LYP-D4 by PySCF, in C-PCM water with SMD's radii, with def2-SVP on H to F, def2-TZVP on heavier atoms (less the main groups' f functions), and diffuse functions on N, chalcogens and halogens. They were ranked by their free energy in ωB97M-V, the main method, less 8 kJ/mol for each bound water, which is our estimate of its gain from outer waters. The lowest was given outer waters, as were any close second and any likely form with one or two more bound waters, which may last only among outer ones. The lowest of those was then taken, by that method and the potential's vibrations, or by DFT's own where those were in doubt. It's used in every method. The model with no outer waters uses the form from which that cluster was begun, which needn't be its own lowest. Except under its clusters, a species is described below as it is with no outer waters.", "outer_waters": "The learned potential searched about 250 arrangements of the outer waters on that form, and B3LYP-D4 relaxed the whole of the likeliest cluster in which the solute keeps its protons and ligands. Its vibrations are from one-sided differences of DFT's forces, less the potential's estimate of their anharmonic error. A solute X has the chemical potential of X(H₂O)₁₂, less that of (H₂O)₁₂ at a twelfth of the liquid's concentration. One minimum so stands for the liquid's many arrangements. Bound waters may come off as it relaxes, which leaves more than 12 outer ones, and those further ones are subtracted at water's own chemical potential. The solute's conformation isn't searched again among the waters, so it may keep an inner hydrogen bond that they would really open. A free ligand, or an ion with only water's ligands, usually has the mean of two or three independent searches. Any CCSD(T) value with outer waters is ωB97M-V's, plus what CCSD(T) changes in the reaction without them, in which each proton is for this counted as H₃O⁺ less H₂O. There is none if a species has another form among the waters.", "free_energies": "All methods share the terms for nuclear motion: a rigid rotor with B3LYP-D4's unscaled harmonic vibrations, from differences of its forces, with Grimme's free-rotor entropy for modes under about 100 cm⁻¹. Small imaginary wavenumbers, which waters' nearly free turns often give, count as real. The terms include the spin's multiplicity and the symmetry number, which for a complex and its clusters is that of its donors on the nearest ideal polyhedron, halved if it's chiral and its ligand isn't. A linear complex has the whole molecule's, if that is larger. Other forms, conformers and orbital degeneracy aren't counted. Solutes are at 1 mol/L, and water is the pure liquid.", "stand_ins": "So it searched again, with a closed-shell element standing in for the centre, for the forms of [Fe(C₆H₅N₃)(H₂O)₅]³⁺. DFT relaxed both results with the real element, and the second was taken if it was clearly lower or a new form.", "energies": "Final energies are single points by PySCF, in the def2-TZVPD basis with density fitting, in SMD's continuum of water at 25 °C, with SMD18's radii for Br and I and at least 2 Å for each metal. Elements past Kr have def2's scalar-relativistic core potentials, and there is no other relativity, no spin–orbit coupling and no counterpoise correction. The second continuum is C-PCM, with 1.2 times the van der Waals radii (1.32 Å for H, and at least 2.4 Å for metals) and no surface tensions. The values in a vacuum are on the same structures. There most ions with two or more negative charges don't bind their last electrons, which only the basis holds in. Open shells are unrestricted. Several fillings of the centre's open shell were tried where its levels lie close.", "water": "With outer waters, a water molecule's chemical potential is the step from (H₂O)₁₂ to (H₂O)₁₃, by the means of about 16 searches of each. Without them, it's that of one molecule in the continuum, at 55.34 mol/L.", "protons": "With outer waters, the proton's chemical potential is calculated, as the step from (H₂O)₁₂ to H⁺(H₂O)₁₂. Without them it isn't calculated: its hydration free energy is −1112.5 kJ/mol, which Tissandier and colleagues derived from measurements (as given by Kelly, Cramer and Truhlar, J. Phys. Chem. B 111, 408).", "electrons": "The electron is at the standard hydrogen electrode, with H₂ gas at 1 bar calculated in the same method.", "properties": "Charges, spins and Wiberg's bond orders are of ωB97M-V's orbitals in SMD, in intrinsic atomic orbitals that are built on the free atoms' Hartree–Fock orbitals. The frontier levels are that calculation's too, where the lowest empty one is often a diffuse state, and the dipole is about the centre of mass.", "tests": "Of 464 species that were searched again with twice the starts, 13 came out over 14 kJ/mol lower with outer waters, which is 2.5 powers of ten in a constant, and 13 as much higher. The largest fall was 25 kJ/mol. Of 925 searches of outer waters on ions that had several, 1 ended over 25 kJ/mol above their middle one, or the lower of two. Such a stray is left out, but wouldn't be noticed in a complex with a ligand, which nearly always has only one. In 189 reactions with no outer waters, ωB97M-V/def2-QZVPPD was 2.9 kJ/mol from the main method on average (4.2% of their free energies' mean size). In 189 reactions with no outer waters, ωB97M-V by Psi4 was 0.9 kJ/mol from the main method on average (1.3% of their free energies' mean size).", "runs": "The runs below include those on rival forms, whose warnings needn't apply to the forms that are used."}, "doubts": ["Some of these results are doubtful; see the notes after them."], "results": [{"model": "with 12 outer waters", "equation": "[Fe(C₆H₅N₃)(H₂O)₅]³⁺ + e⁻ ⇌ [Fe(C₆H₅N₃)(H₂O)₅]²⁺", "known_error": "Against 76 potentials that were measured, or follow from measured constants, ωB97M-V's values with 12 outer waters were 0.20 V off on average (34% of their mean size), with a mean error of +0.12. The other methods' average misses were: PBE0-D3(BJ) 0.19, r²SCAN-D4 0.31, CCSD(T) 0.08 (on 12). Between like-charged cases that differ only in the ion or the ligand, the 104 changes were off by 35% of their measured mean size, and 96% of the 83 of 0.2 V or more had the right sign. Within one oxidation state, the 46 changes were off by 14% of their measured mean size, and 100% of the 35 of 0.2 V or more had the right sign. The check of ωB97M-V, whose marks were 0.3 V, 50% and 85%, was passed. For the 11 with this case's charges, the mean error was +0.10, with a standard deviation of 0.11. For the 5 with this ion, the mean error was +0.23, with a standard deviation of 0.18. Too few have this ligand to give an error for those.", "scatter": "Independent searches of one solute's outer waters scatter by about 6 kJ/mol, which here is a standard deviation of about 0.08 in the value.", "standard potential against the hydrogen electrode, in V": {"ωB97M-V": 1.07, "PBE0-D3(BJ)": 0.95, "r²SCAN-D4": 0.41}, "agreement": "The 3 methods agree in sign, and span 0.66, or 62% of ωB97M-V's value. They share the structures and the model of the water, whose errors aren't in that spread."}, {"model": "with no outer waters", "equation": "[Fe(C₆H₅N₃)(H₂O)₅]³⁺ + e⁻ ⇌ [Fe(C₆H₅N₃)(H₂O)₅]²⁺", "known_error": "Against 76 potentials that were measured, or follow from measured constants, ωB97M-V's values with no outer waters were 0.47 V off on average (83% of their mean size), with a mean error of +0.43. The other methods' average misses were: PBE0-D3(BJ) 0.36, r²SCAN-D4 0.27, LC-ωPBE-D3(BJ) 0.44, CCSD(T) 0.29 (on 12). Between like-charged cases that differ only in the ion or the ligand, the 104 changes were off by 29% of their measured mean size, and 99% of the 83 of 0.2 V or more had the right sign. Within one oxidation state, the 46 changes were off by 18% of their measured mean size, and 100% of the 35 of 0.2 V or more had the right sign. The check of ωB97M-V, whose marks were 0.3 V, 50% and 85%, was missed. For the 11 with this case's charges, the mean error was +0.71, with a standard deviation of 0.29. For the 5 with this ion, the mean error was +0.36, with a standard deviation of 0.45. Too few have this ligand to give an error for those.", "standard potential against the hydrogen electrode, in V": {"ωB97M-V": 1.94, "PBE0-D3(BJ)": 1.63, "r²SCAN-D4": 1.14, "LC-ωPBE-D3(BJ)": 1.92}, "agreement": "The 4 methods agree in sign, and span 0.80, or 41% of ωB97M-V's value. They share the structures and the model of the water, whose errors aren't in that spread.", "in_another_continuum": {"ωB97M-V in C-PCM": 2.41}}], "free_energy's_parts_kJ_per_mol, with H₂ as the reductant": {"ωB97M-V energy in SMD": 952.0, "the protons' cited hydration": -1112.5, "B3LYP-D4 nuclear motion, with spin and symmetry": -27.2, "total with no outer waters": -187.6, "ωB97M-V change to the model with outer waters": 84.3, "total with 12 outer waters": -103.4}, "species": [{"species": "[Fe(C₆H₅N₃)(H₂O)₅]³⁺", "spin": "sextet", "spins_tried": ["sextet"], "ωB97M-V_⟨S²⟩": 8.754, "coordination_number": 6, "shape": "octahedral", "opposite_each_other": ["H₂O and H₂O", "H₂O and H₂O", "H₂O and ring N (like atom 1) of C₆H₅N₃"], "bonds_to_the_centre": [{"donor": "ring N (like atom 1) of C₆H₅N₃", "B3LYP-D4_lengths_Å": [2.064], "ωB97M-V_bond_orders": [0.31]}, {"donor": "H₂O", "B3LYP-D4_lengths_Å": [2.038, 2.047, 2.052, 2.053, 2.062], "ωB97M-V_bond_orders": [0.26, 0.26, 0.26, 0.26, 0.24]}], "ωB97M-V_charges_e": {"Fe": 2.0, "C₆H₅N₃": 0.22, "H₂O, on average": 0.16}, "ωB97M-V_spin_on_the_centre": 4.4, "the_ligands'_movable_protons_are_on": {"ring N (like atom 1)": 1}, "most_positive_proton": {"on": "O", "ωB97M-V_charge_e": 0.46, "B3LYP-D4_bond_length_Å": 0.974}, "ωB97M-V_levels_eV": {"highest filled": -9.543, "lowest empty": -2.747}, "ωB97M-V_dipole_D": 20.29, "B3LYP-D4_zero_point_energy_kJ_per_mol": 611.0, "symmetry_number": 4, "searched": {"relaxations by the learned potential": 880, "constitutions ranked by DFT": 63, "forms that DFT began to relax": 23}, "other_forms": [{"form": "[Fe(C₆H₅N₃)(H₂O)₆]³⁺", "spin": "sextet", "shape": "capped trigonal prismatic", "donors": {"ring N (like atom 1) of C₆H₅N₃": 1, "H₂O": 6}, "the_ligands'_movable_protons_are_on": {"ring N (like atom 1)": 1}, "free_energy_above_it_with_no_outer_waters_kJ_per_mol": {"ωB97M-V": 36.0, "PBE0-D3(BJ)": 40.7, "r²SCAN-D4": 32.8, "LC-ωPBE-D3(BJ)": 42.6}}, {"form": "[Fe(C₆H₆N₃)(OH)(H₂O)₄]³⁺", "spin": "sextet", "shape": "octahedral", "donors": {"ring N (like atom 2) of C₆H₆N₃": 1, "H₂O": 4, "OH": 1}, "the_ligands'_movable_protons_are_on": {"ring N (like atom 1)": 2}, "free_energy_above_it_with_no_outer_waters_kJ_per_mol": {"ωB97M-V": 33.2, "PBE0-D3(BJ)": 30.0, "r²SCAN-D4": 25.4, "LC-ωPBE-D3(BJ)": 26.5}}], "B3LYP-D4_harmonic_wavenumbers_cm⁻¹": "41 53 70 85 101 112 125 132 146 152 160 168 172 177 182 187 222 227 237 300 304 309 338 350 358 394 413 437 441 442 444 449 549 576 642 648 660 663 669 681 686 724 775 791 799 885 915 991 1016 1036 1058 1130 1148 1198 1266 1314 1315 1332 1426 1429 1480 1540 1568 1568 1570 1576 1582 1644 1670 3200 3210 3227 3240 3549 3699 3703 3709 3711 3719 3778 3784 3791 3791 3799", "B3LYP-D4_atoms_Å": "Fe 0.000 0.000 0.000; C 1.756 -3.544 -1.608; C 2.557 -4.692 -1.532; C 3.160 -4.925 -0.304; C 2.973 -4.055 0.804; C 2.179 -2.920 0.726; C 1.566 -2.674 -0.514; N 0.729 -1.673 -0.963; N 0.415 -1.878 -2.216; N 1.014 -2.977 -2.608; H 2.693 -5.355 -2.387; H 3.798 -5.803 -0.181; H 3.474 -4.290 1.745; H 2.035 -2.254 1.576; O -0.656 1.717 0.934; O -1.900 -0.249 -0.735; O -0.526 -1.073 1.651; O 0.456 1.109 -1.667; O 1.836 0.384 0.819; H 0.888 -3.301 -3.570; H -1.472 2.148 0.625; H -0.016 2.420 1.144; H -2.627 -0.382 -0.101; H -2.216 0.373 -1.414; H -0.783 -2.010 1.577; H -1.133 -0.653 2.286; H -0.014 1.956 -1.775; H 0.465 0.676 -2.540; H 2.368 1.108 0.443; H 1.914 0.440 1.788", "its_clusters_with_outer_waters": [{"hydrogen_bonds_given_to_the_outer_waters": 11, "hydrogen_bonds_taken_from_them": 2, "ωB97M-V_charge_on_them_e": 0.93, "B3LYP-D4_bonds_to_the_centre_Å": {"ring N (like atom 1) of C₆H₅N₃": [2.138], "H₂O": [2.017, 2.027, 2.033, 2.052, 2.059]}, "ωB97M-V_chemical_potential_less_that_with_no_outer_waters_kJ_per_mol": -93.2}], "the_first_cluster's_B3LYP-D4_atoms_Å": "Fe 0.000 0.000 0.000; C 1.387 -3.916 -1.235; C 2.027 -5.140 -0.978; C 2.549 -5.293 0.297; C 2.442 -4.271 1.281; C 1.809 -3.065 1.026; C 1.274 -2.897 -0.265; N 0.596 -1.861 -0.868; N 0.307 -2.192 -2.098; N 0.767 -3.401 -2.337; H 2.105 -5.916 -1.740; H 3.061 -6.222 0.557; H 2.875 -4.448 2.267; H 1.729 -2.286 1.781; O -0.699 1.621 1.060; O -1.750 -0.045 -1.069; O -0.736 -1.156 1.494; O 0.749 1.087 -1.546; O 1.787 0.250 0.900; H 0.629 -3.832 -3.286; H -1.663 1.848 0.965; H -0.164 2.466 1.101; H -2.568 -0.325 -0.570; H -1.976 0.834 -1.474; H -1.408 -1.876 1.354; H -0.922 -0.703 2.358; H 0.533 2.067 -1.525; H 0.491 0.772 -2.462; H 2.296 1.077 0.665; H 1.832 0.135 1.900; O -3.336 2.023 0.801; H -3.690 1.107 0.801; H -3.834 2.515 1.471; O 3.061 2.529 0.331; H 3.952 2.655 0.690; H 3.088 2.851 -0.609; O 0.785 3.805 1.086; H 1.704 3.461 0.964; H 0.800 4.400 1.850; O -2.657 -2.981 1.183; H -2.542 -3.632 0.471; H -2.860 -3.500 1.978; O -3.931 -0.672 0.347; H -4.727 -0.865 -0.172; H -3.647 -1.532 0.734; O 0.050 0.026 -3.877; H -0.856 0.273 -4.119; H -0.030 -0.853 -3.447; O 0.052 3.647 -1.591; H -0.900 3.415 -1.689; H 0.169 3.923 -0.657; O 1.850 0.001 3.518; H 0.899 0.094 3.752; H 2.096 -0.895 3.797; O 2.882 3.568 -2.181; H 3.101 2.952 -2.897; H 1.911 3.667 -2.225; O 0.437 -4.549 -4.801; H -0.490 -4.719 -5.033; H 0.777 -4.007 -5.531; O -2.456 2.478 -1.768; H -3.114 2.660 -2.457; H -2.938 2.529 -0.911; O -0.889 0.394 3.655; H -1.555 0.458 4.357; H -1.005 1.177 3.085"}, {"species": "[Fe(C₆H₅N₃)(H₂O)₅]²⁺", "spin": "quintet", "spins_tried": ["quintet"], "ωB97M-V_⟨S²⟩": 6.006, "coordination_number": 6, "shape": "octahedral", "opposite_each_other": ["H₂O and H₂O", "H₂O and H₂O", "H₂O and ring N (like atom 1) of C₆H₅N₃"], "bonds_to_the_centre": [{"donor": "ring N (like atom 1) of C₆H₅N₃", "B3LYP-D4_lengths_Å": [2.147], "ωB97M-V_bond_orders": [0.2]}, {"donor": "H₂O", "B3LYP-D4_lengths_Å": [2.156, 2.157, 2.159, 2.171, 2.175], "ωB97M-V_bond_orders": [0.16, 0.15, 0.16, 0.15, 0.15]}], "ωB97M-V_charges_e": {"Fe": 1.43, "C₆H₅N₃": 0.12, "H₂O, on average": 0.09}, "ωB97M-V_spin_on_the_centre": 3.79, "the_ligands'_movable_protons_are_on": {"ring N (like atom 1)": 1}, "most_positive_proton": {"on": "O", "ωB97M-V_charge_e": 0.436, "B3LYP-D4_bond_length_Å": 0.971}, "ωB97M-V_levels_eV": {"highest filled": -8.936, "lowest empty": 0.171}, "ωB97M-V_dipole_D": 10.18, "ωB97M-V_SMD_solvation_energy_kJ_per_mol": -791.6, "B3LYP-D4_zero_point_energy_kJ_per_mol": 604.8, "symmetry_number": 4, "searched": {"relaxations by the learned potential": 660, "constitutions ranked by DFT": 52, "forms that DFT began to relax": 11}, "other_forms": [{"form": "[Fe(C₆H₅N₃)(H₂O)₅]²⁺", "spin": "quintet", "shape": "octahedral", "donors": {"ring N (like atom 2) of C₆H₅N₃": 1, "H₂O": 5}, "the_ligands'_movable_protons_are_on": {"ring N (like atom 1)": 1}, "free_energy_above_it_with_no_outer_waters_kJ_per_mol": {"ωB97M-V": 8.4, "PBE0-D3(BJ)": 6.2, "r²SCAN-D4": 1.9, "LC-ωPBE-D3(BJ)": 9.2}}, {"form": "[Fe(C₆H₅N₃)(H₂O)₄]²⁺", "spin": "quintet", "shape": "trigonal bipyramidal", "donors": {"ring N (like atom 1) of C₆H₅N₃": 1, "H₂O": 4}, "the_ligands'_movable_protons_are_on": {"ring N (like atom 1)": 1}, "free_energy_above_it_with_no_outer_waters_kJ_per_mol": {"ωB97M-V": 17.4, "PBE0-D3(BJ)": 12.7, "r²SCAN-D4": 17.5, "LC-ωPBE-D3(BJ)": 11.0}}], "B3LYP-D4_harmonic_wavenumbers_cm⁻¹": "33 42 61 74 87 93 101 107 120 123 128 130 139 145 168 182 186 223 230 248 272 289 300 316 320 335 347 351 384 439 439 460 503 521 546 551 559 579 586 647 648 711 776 799 800 890 915 993 1018 1034 1050 1134 1148 1174 1265 1302 1320 1347 1426 1432 1485 1541 1575 1578 1581 1583 1593 1646 1680 3194 3204 3222 3228 3574 3747 3748 3750 3754 3755 3822 3824 3826 3830 3832", "B3LYP-D4_atoms_Å": "Fe 0.000 0.000 0.000; C -2.157 3.519 -1.409; C -3.051 4.168 -2.277; C -3.647 3.366 -3.239; C -3.371 1.975 -3.341; C -2.489 1.338 -2.482; C -1.878 2.140 -1.499; N -0.969 1.847 -0.507; N -0.687 2.932 0.155; N -1.384 3.935 -0.362; H -3.258 5.235 -2.195; H -4.352 3.815 -3.943; H -3.871 1.397 -4.121; H -2.274 0.273 -2.560; O -1.715 -1.240 -0.421; O 1.846 1.097 0.345; O -0.633 0.214 2.053; O 0.984 -1.836 0.611; O 0.690 -0.274 -2.024; H 1.737 2.012 0.649; H -1.292 4.870 0.035; H -2.594 -0.830 -0.413; H -1.802 -2.064 0.085; H 2.506 0.699 0.935; H -0.427 1.061 2.482; H -0.313 -0.472 2.662; H 0.899 -2.603 0.023; H 1.928 -1.782 0.833; H 1.220 0.456 -2.383; H -0.012 -0.429 -2.677", "forms_compared_with_outer_waters": {"about": "Each is from its own search, and as DFT left it. Their free energies are by ωB97M-V and the learned potential's vibrations, and are unsure by about 10 kJ/mol. ", "forms": [{"form": "[Fe(C₆H₅N₃)(H₂O)₅]²⁺", "spin": "quintet", "shape": "octahedral", "donors": {"ring N (like atom 1) of C₆H₅N₃": 1, "H₂O": 5}, "the_ligands'_movable_protons_are_on": {"ring N (like atom 1)": 1}, "free_energy_kJ_per_mol": 0}, {"form": "[Fe(C₆H₅N₃)(H₂O)₅]²⁺", "spin": "quintet", "shape": "octahedral", "donors": {"ring N (like atom 2) of C₆H₅N₃": 1, "H₂O": 5}, "the_ligands'_movable_protons_are_on": {"ring N (like atom 1)": 1}, "free_energy_kJ_per_mol": 20}]}, "its_clusters_with_outer_waters": [{"hydrogen_bonds_given_to_the_outer_waters": 11, "hydrogen_bonds_taken_from_them": 5, "ωB97M-V_charge_on_them_e": 0.48, "B3LYP-D4_bonds_to_the_centre_Å": {"ring N (like atom 1) of C₆H₅N₃": [2.196], "H₂O": [2.102, 2.185, 2.187, 2.196, 2.212]}, "ωB97M-V_chemical_potential_less_that_with_no_outer_waters_kJ_per_mol": -16.0}], "the_first_cluster's_B3LYP-D4_atoms_Å": "Fe 0.000 0.000 0.000; C -2.891 3.164 -1.000; C -3.936 3.675 -1.789; C -4.300 2.908 -2.885; C -3.651 1.680 -3.194; C -2.620 1.179 -2.416; C -2.243 1.945 -1.296; N -1.287 1.749 -0.328; N -1.323 2.754 0.502; N -2.265 3.606 0.127; H -4.428 4.619 -1.549; H -5.107 3.254 -3.535; H -3.978 1.121 -4.073; H -2.118 0.245 -2.656; O -1.685 -1.344 -0.360; O 1.728 1.292 0.489; O -0.632 0.029 2.094; O 1.319 -1.694 0.461; O 0.517 -0.015 -2.037; H 1.525 1.824 1.291; H -2.431 4.475 0.684; H -2.451 -0.939 0.117; H -1.549 -2.215 0.096; H 2.528 0.750 0.689; H -0.234 0.796 2.561; H -0.355 -0.786 2.576; H 1.223 -2.512 -0.088; H 2.270 -1.430 0.453; H 1.278 0.554 -2.290; H 0.563 -0.872 -2.528; O 0.284 -2.449 -3.225; H 0.589 -2.654 -4.122; H -0.709 -2.477 -3.248; O -2.723 5.918 1.577; H -2.957 5.766 2.507; H -1.958 6.515 1.612; O 4.771 0.174 -1.859; H 4.710 -0.528 -2.526; H 4.030 0.791 -2.067; O -2.375 -2.455 -2.801; H -2.922 -1.855 -3.330; H -2.236 -1.989 -1.942; O 3.762 -0.527 0.554; H 4.449 -0.693 1.216; H 4.227 -0.342 -0.305; O 0.784 -3.918 -0.997; H 1.446 -4.616 -1.111; H 0.652 -3.509 -1.889; O -3.428 -0.281 1.453; H -2.580 -0.068 1.891; H -3.645 -1.194 1.750; O 0.487 2.496 2.611; H 0.620 3.176 3.288; H -0.200 2.834 1.989; O 0.241 -2.448 2.825; H 0.785 -2.746 3.569; H 0.859 -2.260 2.078; O 2.557 1.799 -2.098; H 2.503 2.672 -2.514; H 2.292 1.919 -1.158; O -1.287 -3.747 0.877; H -0.610 -4.009 0.215; H -0.772 -3.460 1.662; O -3.877 -2.997 1.855; H -3.052 -3.366 1.480; H -3.935 -3.371 2.747"}], "notes_on_the_results": {"doubts": ["[Fe(C₆H₅N₃)(H₂O)₅]³⁺: There is no value by ωB97M-V in a vacuum, since its self-consistent field didn't converge."]}, "run_times": ["a search by a learned potential (OrbMol-v2, with a cheap continuum), with single points by B3LYP-D4 in C-PCM water in PySCF, 2 runs (33 atoms): 597 to 1,388 s each on 16 vCPUs (Intel Xeon).", "relaxation of the likeliest forms by B3LYP-D4 in C-PCM water, in PySCF, 6 runs (30 to 33 atoms): 236 to 5,285 s each on 16 vCPUs (AMD EPYC).", "a search by a learned potential (OrbMol-v2, with a cheap continuum), with single points and forces by B3LYP-D4 in C-PCM water in PySCF, 4 runs (33 atoms): 1,176 to 3,492 s each on 16 vCPUs (AMD EPYC, Intel Xeon).", "a search by a learned potential (OrbMol-v2, with a cheap continuum and a closed-shell stand-in for the centre), with single points and forces by B3LYP-D4 in C-PCM water in PySCF (30 atoms): 871 s on 16 vCPUs (AMD EPYC).", "a search by a learned potential (OrbMol-v2, with a cheap continuum), with single points by B3LYP-D4 in C-PCM water in PySCF (3 atoms): 18 s on 8 vCPUs (AMD EPYC).", "relaxation of the likeliest forms by B3LYP-D4 in C-PCM water, in PySCF (3 atoms): 17 s on 4 vCPUs (AMD EPYC).", "vibrations by B3LYP-D4 in C-PCM water, in PySCF, 2 runs (2 to 3 atoms): 5 to 7 s each on 4 vCPUs (AMD EPYC).", "def2-TZVPD single points in PySCF, in four functionals in SMD water, and in ωB97M-V also in C-PCM and a vacuum, 2 runs (2 to 3 atoms): 5 to 11 s each on 4 vCPUs (AMD EPYC).", "def2-TZVPD single points in PySCF, in four functionals in SMD water, and in ωB97M-V also in C-PCM and a vacuum, 12 runs (27 to 33 atoms): 821 to 3,361 s each on 8 vCPUs (AMD EPYC, Intel Xeon).", "vibrations by B3LYP-D4 in C-PCM water, in PySCF, 5 runs (30 to 33 atoms): 876 to 2,080 s each on 32 vCPUs (AMD EPYC, Intel Xeon).", "a search of outer waters by a learned potential (OrbMol-v2, with a cheap continuum), 3 runs (66 atoms): 1,599 to 1,930 s each on 32 vCPUs (AMD EPYC).", "relaxation with outer waters by B3LYP-D4 in C-PCM water, in PySCF, 3 runs (66 atoms): 1,571 to 3,317 s each on 32 vCPUs (AMD EPYC, Intel Xeon).", "vibrations with outer waters by B3LYP-D4 in C-PCM water, in PySCF, 12 runs (66 atoms): 2,615 to 5,455 s each on 32 vCPUs (AMD EPYC, Intel Xeon).", "def2-TZVPD single points in PySCF, in three functionals in SMD water, 3 runs (66 atoms): 1,639 to 2,221 s each on 32 vCPUs (AMD EPYC).", "vibrations by B3LYP-D4 in C-PCM water, in PySCF (27 atoms): 1,894 s on 16 vCPUs (AMD EPYC).", "relaxation by B3LYP-D4 in C-PCM water, in PySCF (2 atoms): 17 s on 4 vCPUs (AMD EPYC)."]}